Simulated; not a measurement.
{"formula": "Sc2MgMo", "space_group": "Pmmm", "property": "relaxed structure and formation energy", "method": {"name": "r²SCAN", "program": "dft", "known_error": "On alloys and other crystals with few anions or none in our tests, it missed measured formation enthalpies by 0.05 eV per atom and volumes by 1.5% on average. Its competing phases and elements may have used any of our builds. Put on one zero, their energies agreed within 0.13 meV per atom in nine of ten, but about one magnetic run in fifty ended in another state."}, "notes": ["The hull is built from a list of measured and predicted phases of these elements, in the same method. Most of those were relaxed by a learned potential and then loosely by DFT, which in a few left the potential's cell as it was.", "In our tests the cohesive energies of 22 transition metals missed by 0.4 eV per atom on average, and a compound carries its elements' errors in proportion.", "The states at the Fermi level are averaged over about 0.1 eV.", "Our list of phases has no other structure of this formula, so none was compared.", "r²SCAN can give a metal moments that are too large, or that the real one lacks, and can choose the wrong order."], "caution": "Some of these results are doubtful; see the notes after them.", "values": {"formation_energy_eV_per_atom": 0.092, "energy_above_hull_meV_per_atom": 114, "cohesive_energy_eV_per_atom": 3.76, "band_gap_eV": 0.0, "states_at_fermi_level_per_eV_per_atom": 1.07, "unenhanced_sommerfeld_coefficient_mJ_per_K2_per_mol_of_atoms": 2.51, "density_g_per_cm3": 4.11, "volume_Å3_per_atom": 21.24, "magnetic_order": "antiferromagnetic", "kind_of_order_is_decided_in_this_method": true, "net_moment_μB_per_formula_unit": 0.0, "dimensions_of_bonding": 3, "is_polar": false, "nearest_neighbours_Å": {"Sc–Mo": 2.85, "Sc–Mg": 3.23}, "neighbours": {"Sc": "4 Mo at 2.85 Å, 5 Sc (1 at 3.16, 2 at 3.32 and 2 at 3.39 Å) and 4 Mg at 3.23 Å", "Mg": "8 Sc at 3.23 Å and 4 Mg (2 at 3.32 and 2 at 3.39 Å)", "Mo": "8 Sc at 2.85 Å and 4 Mo (2 at 3.32 and 2 at 3.39 Å)"}, "shortest_distances_of_other_pairs_Å": {"Mg–Mo": 3.78}, "lowest_mixture_of_other_formulas": [{"formula": "ScMgMo", "space_group": "P4/nmm", "share_of_atoms": 0.75, "formation_energy_eV_per_atom": -0.029, "structure_is_from": "Alexandria"}, {"formula": "Sc", "share_of_atoms": 0.25}], "energy_above_that_mixture_meV_per_atom": 114}, "structure": {"cell": {"a": 3.32, "b": 3.389, "c": 7.554}, "sites": [["Sc", "2q", 0, 0, 0.291], ["Mg", "1f", 0.5, 0.5, 0], ["Mo", "1h", 0.5, 0.5, 0.5]], "relaxed_in": "r²SCAN", "before_relaxation": {"source": "a calculated one from the Alexandria database", "space_group": "Pmmm", "cell": {"a": 3.295, "b": 3.419, "c": 7.502}, "sites": [["Sc", "2q", 0, 0, 0.2908], ["Mg", "1f", 0.5, 0.5, 0], ["Mo", "1h", 0.5, 0.5, 0.5]]}}, "notes_on_the_results": {"notes": ["DFT reaches this structure both by itself and after a learned potential has taken the relaxation's first steps. No distortion of lower symmetry was looked for, except any that an order of spins or orbitals brings, so the crystal may be unstable against one.", "The crystal's structure is within 0.1 Å of space group P4/mmm.", "The formation energy is relative to hcp Sc (ferromagnetic in r²SCAN, unlike the real metal; the moments lower that metal by about 40 meV per Sc atom), hcp Mg and bcc Mo.", "Against the structure on which the magnetic orders were first compared, the lowest one's relaxation strains the crystal by up to 2.6%."]}, "run_times": {"relaxation_and_ground_state": ["The learned potential PET-MAD, first guess at the structure, which DFT may not use (4 atoms): 9 s on 4 vCPUs (Intel Xeon).", "r²SCAN single point, 13 runs: from 4 s (4 atoms, 100 k-points, spin-polarised) to 21 s (8 atoms, 180 k-points, spin-polarised, light settings) on 4 vCPUs (AMD EPYC), summing to 2.2 min.", "r²SCAN single point, 2 runs (8 atoms, 1,360 k-points, spin-polarised): 27 to 35 s each on 16 vCPUs (Intel Xeon).", "r²SCAN relaxation, 6 runs (spin-polarised): from 13 s (8 atoms, 216 k-points, 7 steps) to 90 s (4 atoms, 2,520 k-points, 8 steps) on 16 vCPUs, summing to 3.8 min.", "r²SCAN relaxation, 2 runs (4 atoms, 168 k-points, spin-polarised, 4 steps): 8 to 9 s each on 4 vCPUs (AMD EPYC).", "r²SCAN single point (16 atoms, 100 k-points, spin-polarised, light settings): 47 s on 16 vCPUs (Intel Xeon).", "r²SCAN single point (8 atoms, 200 k-points, spin-polarised, light settings): 42 s on 4 vCPUs (AMD EPYC).", "r²SCAN single point with band energies (8 atoms, 1,360 k-points, bands at 232 k-points, spin-polarised): 21 s on 16 vCPUs (AMD EPYC).", "Together these used 1.8 vCPU-hours."]}}